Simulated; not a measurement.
{"formula": "CoGaRhS4", "space_group": "P4_122", "property": "magnetic moments under pressure", "method": {"name": "r²SCAN, from cells of slightly less and more volume with the shape and atoms relaxed, at 0 K", "program": "dft", "known_error": "In our tests of r²SCAN on three strongly magnetic metals, the net moment's fall with pressure was within 12% of the measured one in two of them, but three times too small in YFe₂, and in 29 crystals whose d ln m/d ln V was 1 or more, another meta-GGA found no magnetic order in half, and typically differed by a factor of two in the rest."}, "notes": ["The remaining notes are on the crystal's structure and ground state.", "Without a U, r²SCAN can turn an insulating sulfide or selenide with moments into a metal, as r²SCAN did GaV₄S₈ in our tests, though most such metals had no gap in HSE06 either.", "r²SCAN can give a metal moments that are too large, or that the real one lacks, and can choose the wrong order."], "structure": {"cell": {"a": 6.936, "c": 9.875}, "sites": [["Co", "4a", 0, 0.2473, 0], ["Ga", "4c", 0.2501, 0.2501, 0.375], ["Rh", "4b", 0.5, 0.2457, 0], ["S", "8d", 0.0199, 0.244, 0.7645], ["S", "8d", 0.2441, 0.4721, 0.9895]], "relaxed_in": "r²SCAN", "starting_structure": "a calculated one from the Open Quantum Materials Database"}, "values": {"log_moment_slope_with_log_volume": 0.9, "hydrostatic_bulk_modulus_GPa": 110}, "ground_state": {"method": "r²SCAN", "program": "dft", "energy_above_hull_meV_per_atom": 58, "magnetic_order": "ferromagnetic"}, "notes_on_the_results": {"notes": ["With 2% less and more volume (steps of 0.02 in ln V), and the shape and atoms relaxed, in the same magnetic order, the pressure changes by +2.31 and −2.10 GPa, which is a bulk modulus of 110 GPa. Each 1% of volume changes a by 0.34% and c by 0.32%.", "The integral of the spin density's size, which is 0.19 μB per atom, changes by −1.78% when squeezed and by +1.84% when stretched, so d ln m/d ln V is 0.90. The net moment doesn't change."]}, "run_times": {"this_property": ["r²SCAN relaxation in a fixed cell, 5 runs (28 atoms, 245 k-points, spin-polarised): from 66 s (2 steps) to 4.9 min (4 steps) on 16 vCPUs, summing to 11 min."]}}